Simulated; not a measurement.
{"series": "Exchange of Me in MMe2Cl with H2O, in the gas", "what_changes": "the central atom, M", "about": "These values are gathered from the members' own records, and the series may have further members that aren't given here. A pair of members is compared in the methods that have both. The methods disagree on it if two put it in opposite orders, each by more than any stated margin, and it's otherwise too close to tell if one is within that margin. Signs are counted likewise. A percentage is null where the mean size is within the margin. Agreement between methods doesn't show that they're right.", "quantities": [{"quantity": "the reaction's enthalpy at 298 K, in kJ/mol", "methods_and_checks": ["Single points, in Gaussian bases, on PBE0-D3(BJ) structures, with shared vibrational and spin–orbit terms. CCSD(T) is in a triple-zeta basis, with MP2's correction to quadruple zeta. A member may never have been made. The check that follows covers only the members that are marked as within it. On 30 measured exchange enthalpies (nearly all the mean, per ligand, of replacing all of a centre's halides, methyls or hydrides with HF or water), ωB97M-V is off by a mean of 5 kJ/mol (11%), and passes the marks that were set beforehand."], "members": [{"member": "AlMe2Cl", "ωB97M-V": -137.1, "PBE0-D3(BJ)": -131.1, "r²SCAN-D4": -142.3, "ωB97M(2)": -138.9, "CCSD(T)": -140.8}, {"member": "GaMe2Cl", "ωB97M-V": -68.6, "PBE0-D3(BJ)": -65.9, "r²SCAN-D4": -75.7, "ωB97M(2)": -73.0, "CCSD(T)": -70.6}, {"member": "InMe2Cl", "ωB97M-V": -49.6, "PBE0-D3(BJ)": -46.4, "r²SCAN-D4": -57.8, "ωB97M(2)": -53.7, "CCSD(T)": -49.4}], "agreement": {"margin": 4.0, "all methods": {"on_each_member's_sign": {"agree": 3, "disagree": 0}, "on_each_pair's_order": {"agree": 3, "disagree": 0}}, "PBE0-D3(BJ) against ωB97M-V": {"on_each_member's_sign": {"agree": 3, "disagree": 0}, "on_each_pair's_order": {"agree": 3, "disagree": 0}, "mean_difference": 3.97, "mean_absolute_difference_as_percent_of_the_mean_size": 4.7, "mean_absolute_difference_in_changes_between_members_as_percent_of_their_mean_size": 3.8}, "r²SCAN-D4 against ωB97M-V": {"on_each_member's_sign": {"agree": 3, "disagree": 0}, "on_each_pair's_order": {"agree": 3, "disagree": 0}, "mean_difference": -6.83, "mean_absolute_difference_as_percent_of_the_mean_size": 8.0, "mean_absolute_difference_in_changes_between_members_as_percent_of_their_mean_size": 3.4}, "ωB97M(2) against ωB97M-V": {"on_each_member's_sign": {"agree": 3, "disagree": 0}, "on_each_pair's_order": {"agree": 3, "disagree": 0}, "mean_difference": -3.43, "mean_absolute_difference_as_percent_of_the_mean_size": 4.0, "mean_absolute_difference_in_changes_between_members_as_percent_of_their_mean_size": 3.0}, "CCSD(T) against ωB97M-V": {"on_each_member's_sign": {"agree": 3, "disagree": 0}, "on_each_pair's_order": {"agree": 3, "disagree": 0}, "mean_difference": -1.83, "mean_absolute_difference_as_percent_of_the_mean_size": 2.3, "mean_absolute_difference_in_changes_between_members_as_percent_of_their_mean_size": 4.5}}}, {"quantity": "the saddle point's enthalpy over the separate reactants at 298 K, in kJ/mol", "methods_and_checks": ["Single points, in Gaussian bases, on PBE0-D3(BJ) structures, with shared vibrational and spin–orbit terms. CCSD(T) is in a triple-zeta basis, with MP2's correction to quadruple zeta. A member may never have been made. The check that follows covers only the members that are marked as within it. A check on 9 measured activation energies (of β-hydride elimination from alkyls of B, Al and Ga, and of the decay of SiH4, Si2H6 and GeH4) missed its marks, as only 5 gave a saddle in PBE0. With ωB97M-V added for such saddles, 9 of the same cases give one, and ωB97M-V is off by a mean of 10 kJ/mol (6.3%), and most on Si2H6, whose saddle lies under its products. Its changes between like molecules are 83% off, and too few are clear for a verdict. Any complex of the two reactants isn't calculated here. Where a Lewis acid meets a base such as NH3 or H2O, the barrier from their complex can be higher by 100 kJ/mol or more."], "members": [{"member": "AlMe2Cl", "note": "The saddle lies below the separate reactants, which first bind to each other.", "ωB97M-V": -12.4, "PBE0-D3(BJ)": -21.9, "r²SCAN-D4": -32.6, "ωB97M(2)": -8.0, "CCSD(T)": -8.9}, {"member": "GaMe2Cl", "ωB97M-V": 60.4, "PBE0-D3(BJ)": 51.1, "r²SCAN-D4": 39.7, "ωB97M(2)": 61.5, "CCSD(T)": 63.1}, {"member": "InMe2Cl", "ωB97M-V": 58.7, "PBE0-D3(BJ)": 52.1, "r²SCAN-D4": 38.9, "ωB97M(2)": 59.7, "CCSD(T)": 63.7}], "agreement": {"margin": 4.0, "all methods": {"on_each_member's_sign": {"agree": 3, "disagree": 0}, "on_each_pair's_order": {"agree": 2, "disagree": 0, "too_close_to_tell": 1}}, "PBE0-D3(BJ) against ωB97M-V": {"on_each_member's_sign": {"agree": 3, "disagree": 0}, "on_each_pair's_order": {"agree": 2, "disagree": 0, "too_close_to_tell": 1}, "mean_difference": -8.47, "mean_absolute_difference_as_percent_of_the_mean_size": 19.3, "mean_absolute_difference_in_changes_between_members_as_percent_of_their_mean_size": 4.0}, "r²SCAN-D4 against ωB97M-V": {"on_each_member's_sign": {"agree": 3, "disagree": 0}, "on_each_pair's_order": {"agree": 2, "disagree": 0, "too_close_to_tell": 1}, "mean_difference": -20.2, "mean_absolute_difference_as_percent_of_the_mean_size": 46.2, "mean_absolute_difference_in_changes_between_members_as_percent_of_their_mean_size": 1.2}, "ωB97M(2) against ωB97M-V": {"on_each_member's_sign": {"agree": 3, "disagree": 0}, "on_each_pair's_order": {"agree": 2, "disagree": 0, "too_close_to_tell": 1}, "mean_difference": 2.17, "mean_absolute_difference_as_percent_of_the_mean_size": 4.9, "mean_absolute_difference_in_changes_between_members_as_percent_of_their_mean_size": 4.7}, "CCSD(T) against ωB97M-V": {"on_each_member's_sign": {"agree": 3, "disagree": 0}, "on_each_pair's_order": {"agree": 2, "disagree": 0, "too_close_to_tell": 1}, "mean_difference": 3.73, "mean_absolute_difference_as_percent_of_the_mean_size": 8.5, "mean_absolute_difference_in_changes_between_members_as_percent_of_their_mean_size": 3.2}}}]}